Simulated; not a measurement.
{"formula": "TmPdAl", "space_group": "Pnma", "property": "plasma frequency and Fermi velocity", "method": {"name": "r²SCAN", "program": "Our DFT code and BoltzTraP2 26.3.1", "known_error": "In our tests on 28 metals, its plasma frequencies missed the measured ones by 13% in the median and were mostly too high, most of all in the magnets Fe and FeSn, at 1.7 and 2.6 times the measured."}, "notes": ["BoltzTraP2 interpolated the bands from 1078 irreducible k-points. The sums over the Fermi surface are at 300 K, without spin–orbit coupling. The plasma frequency is Drude's, unscreened. All electrons are taken to have one mean free path λ, which isn't calculated. Correlations that make electrons heavier are left out.", "The remaining notes are on the crystal's structure and ground state.", "Tm is calculated as trivalent, with its 4f electrons held in the core, so their moment and levels are left out. Its PAW file is pslibrary's, regenerated with an added f projector that was set by agreement with VASP."], "caution": "The crystal's structure or ground state is in some doubt; see the notes after the results.", "structure": {"cell": {"a": 6.773, "b": 4.38, "c": 7.713}, "sites": [["Tm", "4c", 0.0331, 0.25, 0.1799], ["Pd", "4c", 0.2673, 0.25, 0.8803], ["Al", "4c", 0.1421, 0.25, 0.5611]], "relaxed_in": "r²SCAN", "starting_structure": "a calculated one from the Materials Project"}, "values": {"plasma_frequency_eV": 3.76, "rms_fermi_velocity_1e5_m_per_s": 5.15, "resistivity_times_mean_free_path_1e-16_ohm_m2": 19.0, "lowest_plasma_frequency_eV": 2.97, "highest_plasma_frequency_eV": 4.3, "resistivity_times_mean_free_path_along_best_axis_1e-16_ohm_m2": 15.0, "resistivity_times_mean_free_path_along_worst_axis_1e-16_ohm_m2": 26.3}, "ground_state": {"method": "r²SCAN", "program": "our DFT code", "energy_above_hull_meV_per_atom": 0, "magnetic_order_without_4f_moments": "none"}, "notes_on_the_results": {"notes": ["The plasma frequency is 4.30 eV along b, 3.90 along a and 2.97 along c, with a root mean square of 3.76. On their own k-mesh, these sums have 0.39 states per eV and atom at the Fermi level.", "The resistivity times λ is 15.0 × 10⁻¹⁶ Ω m² along b, 18.8 along a and 26.3 along c, with a harmonic mean of 19.0.", "The remaining notes are on the crystal's structure and ground state.", "Learned potentials relaxed some other structures of this formula and put them higher, and DFT didn't calculate them, so one may still be lower."]}, "run_times": {"this_property": ["Our DFT code, r²SCAN single point with band energies, 7 runs (12 atoms, 210 k-points): from 13 s (bands at 69 k-points) to 39 s (bands at 1,078 k-points) on 16 vCPUs (AMD EPYC), summing to 2.2 min.", "BoltzTraP2, band interpolation and Boltzmann transport, 4 runs (12 atoms, 8 bands): from 4 s (69 irreducible k-points) to 12 s (1,078 irreducible k-points) on 4 vCPUs (AMD EPYC), summing to 29 s.", "Together these used 38 vCPU-minutes."]}}